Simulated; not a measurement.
{"formula": "Sr6Ag2Au", "space_group": "P2_1/c", "property": "Mössbauer parameters", "of": {"nucleus": "197Au"}, "method": {"name": "r²SCAN", "program": "dft", "known_error": "Those of linear gold(I) were 11 to 38% too small, and those of square-planar gold(III) up to 1.9 mm/s off, most of all where the measured one is near zero."}, "notes": ["Spin–orbit coupling is left out, which can move the gradients at and beside Au. In our tests it moved some heavy elements' by next to nothing, and Bi's in Bi₂Se₃ by over half.", "The line was fitted to shifts from −1.47 to +2.45 mm/s, so one outside that range may be further off."], "values": {"sites": {"Au": {"isomer_shift_mm_per_s": null, "quadrupole_splitting_mm_per_s": 0.56, "Vzz_1e21_V_per_m2": 5.01, "asymmetry": 0.62, "Vzz_axis": "at 22° to its shortest bond (to Sr)"}}}, "structure": {"cell": {"a": 7.579, "b": 8.442, "c": 13.524, "beta": 123.65}, "sites": [["Sr", "4e", 0.0995, 0.1779, 0.4319], ["Sr", "4e", 0.2676, 0.6763, 0.4314], ["Sr", "4e", 0.4043, 0.043, 0.2504], ["Ag", "4e", 0.1955, 0.117, 0.7481], ["Au", "2a", 0, 0, 0]], "relaxed_in": "r²SCAN", "starting_structure": "a calculated one from the Alexandria database"}, "ground_state": {"method": "r²SCAN", "program": "dft", "energy_above_hull_meV_per_atom": 25, "magnetic_order": "none", "kind_of_order_is_decided_in_this_method": false}, "notes_on_the_results": {"notes": ["The parameters are for atoms at rest. Velocities are for the γ ray of 77.3 keV. The splitting has the sign of eQVzz, for the ground level's tabulated quadrupole moment Q of +547 mb (Stone, IAEA, INDC(NDS)-0833, 2021).", "At Au the isomer shift comes out as +9.09 mm/s.", "At Au, a coarser mesh of k-points changes the quadrupole splitting by 0.03 mm/s.", "By Löwdin's projections in the DFT code, Au's d orbitals hold 9.67 electrons, and dxy + dx²−y² − (dxz + dyz)/2 − dz² is 0.00, with z along the axis of Vzz. These counts move charge from anions to cations, so they compare only between sites with like neighbours, and to about 0.03 electron. A positive imbalance makes Vzz more positive, but uneven p orbitals, which aren't counted, often outweigh it.", "The isomer shift is against a source in Pt, from the density at the nucleus by a straight line that is fitted to the measured shifts of 12 sites. It misses those by nearly a fifth of their range, so the shift isn't given as a value."]}, "run_times": {"this_property": ["r²SCAN single point with electric field gradients (18 atoms, 294 k-points): 54 s on 16 vCPUs (Intel Xeon).", "r²SCAN single point with electric field gradients on a coarser k-mesh as a check (18 atoms, 126 k-points): 2.7 min on 4 vCPUs (Intel Xeon).", "r²SCAN single point (18 atoms, 140 k-points): 47 s on 16 vCPUs (AMD EPYC).", "Together these used 38 vCPU-minutes."]}}